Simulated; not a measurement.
{"formula": "LaMg2ZnP3", "space_group": "P6_3/mmc", "property": "band gap under pressure", "method": {"name": "r²SCAN, from cells of slightly less and more volume with the shape and atoms relaxed, at 0 K", "program": "dft", "known_error": "In our tests of r²SCAN on nine mostly stiff crystals without moments, the gap's dE/d ln V was on average 1.0 eV from the measured one and its dE/dP 7 meV per GPa, though a soft crystal's error per GPa can be many times that."}, "caution": "Some of these results are doubtful; see the notes after them.", "values": {"gap_slope_with_pressure_meV_per_GPa": -37.3, "gap_slope_with_log_volume_eV": 2.53, "least_direct_gap_slope_with_log_volume_eV": null, "hydrostatic_bulk_modulus_GPa": 67.9}, "structure": {"cell": {"a": 4.13, "c": 21.55}, "sites": [["La", "2a", 0, 0, 0], ["Mg", "4f", "1/3", "2/3", 0.6328], ["Zn", "2c", "1/3", "2/3", 0.25], ["P", "2d", "1/3", "2/3", 0.75], ["P", "4f", "1/3", "2/3", 0.0834]], "relaxed_in": "r²SCAN", "starting_structure": "a calculated one, made by putting other elements into a structure from the Materials Project or the Crystallography Open Database and relaxing it with the learned potential PET-OMat"}, "ground_state": {"method": "r²SCAN", "program": "dft", "energy_above_hull_meV_per_atom": 0, "band_gap_eV": 0.8, "magnetic_order": "none"}, "notes_on_the_results": {"notes": ["With 2% less and more volume (steps of 0.02 in ln V), and the shape and atoms relaxed, the pressure changes by +1.41 and −1.30 GPa, which is a bulk modulus of 67.9 GPa. Each 1% of volume changes a by 0.31% and c by 0.38%.", "The r²SCAN gap changes by −53 meV when squeezed and by +48 meV when stretched, so dE/d ln V is 2.53 eV and dE/dP is −37.3 meV per GPa.", "The least direct gap changes by −22 meV when squeezed and by −37 meV when stretched. Those make no single slope. The squeezed side alone gives a dE/d ln V of 1.12 eV and the stretched side −1.87, and neither counts as a result.", "The remaining notes are on the crystal's structure and ground state.", "At its size, the gap in r²SCAN is typically 20 to 40% too narrow, by our tests, and can be under half the real one."]}, "run_times": {"this_property": ["r²SCAN relaxation in a fixed cell, 5 runs (14 atoms, 162 k-points): from 7 s (1 step) to 13 s (2 steps) on 16 vCPUs (AMD EPYC), summing to 53 s.", "r²SCAN single point with band energies, 3 runs (14 atoms, 128 k-points, bands at 27 k-points): 17 to 18 s each on 4 vCPUs (AMD EPYC), summing to 52 s.", "Together these used 18 vCPU-minutes."]}}